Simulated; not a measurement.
{"formula": "BaCaTiF7", "space_group": "P2_1/c", "property": "Bader charges", "method": {"name": "r²SCAN+U (U = 1.4 eV on Ti), with Bader's analysis of the density", "program": "our DFT code", "known_error": "In our tests on over 100 crystals, our DFT code's and VASP's mean charges of an element differed by 0.01 e in the median, and by about 0.3 e at most, in perchlorates, where our DFT code's match a calculation with all the electrons."}, "notes": ["Sites are numbered by element in the order of the structure's list, and are given only where an element's atoms differ by 0.05 e or more.", "A Bader charge is not an oxidation state: in a salt it's usually smaller, and in an alloy it also counts how the atoms share the space.", "Our own script averages the atoms' charges, and gives any maximum of the density on a bond between two like atoms of a non-metal or metalloid to those atoms.", "The remaining notes are on the crystal's structure and ground state.", "In our tests on five chlorides and bromides, the gap in r²SCAN with a U was up to 1.5 eV too narrow. We have tested no fluoride, whose gap may be several eV too narrow.", "r²SCAN+U can choose the wrong magnetic order, or give one to a crystal that really has none.", "A U can give moments to a compound with one d electron that really has none, as it does the metal SrVO₃, and VO₂, whose ions really pair."], "caution": "The crystal's structure or ground state is in some doubt; see the notes after the results.", "structure": {"cell": {"a": 5.663, "b": 10.904, "c": 9.412, "beta": 91.87}, "sites": [["Ba", "4e", 0.223, 0.1561, 0.473], ["Ca", "4e", 0.2129, 0.5696, 0.3648], ["Ti", "4e", 0.3043, 0.6561, 0.7085], ["F", "4e", 0.0157, 0.7454, 0.7743], ["F", "4e", 0.0991, 0.5162, 0.1456], ["F", "4e", 0.1499, -0.0126, 0.1084], ["F", "4e", 0.2231, 0.7368, 0.5284], ["F", "4e", 0.4049, 0.1093, 0.8979], ["F", "4e", 0.4082, 0.5572, 0.8641], ["F", "4e", 0.4918, 0.698, 0.2765]], "relaxed_in": "r²SCAN+U (U = 1.4 eV on Ti)", "starting_structure": "a calculated one from the Materials Project"}, "values": {"mean_charges_e": {"Ba": 1.76, "Ca": 1.69, "Ti": 2.19, "F": -0.81}, "charges_of_unlike_sites_e": {"F1": -0.81, "F2": -0.84, "F3": -0.81, "F4": -0.79, "F5": -0.81, "F6": -0.77, "F7": -0.81}, "mean_basin_volumes_Å3": {"Ba": 24.1, "Ca": 11.5, "Ti": 8.1, "F": 14.5}}, "ground_state": {"method": "r²SCAN+U", "program": "our DFT code", "energy_above_hull_meV_per_atom": 25, "magnetic_order": "ferromagnetic", "kind_of_order_is_decided_in_this_method": false}, "notes_on_the_results": {"notes": ["The remaining notes are on the crystal's structure and ground state.", "The crystal's relaxation moved far from the starting structure.", "The magnetic order is undecided, since the lowest states are too close to rank with confidence."]}, "run_times": {"this_property": ["Our DFT code, r²SCAN+U single point with Bader charges (40 atoms, 64 k-points, spin-polarised): 77 s on 16 vCPUs (AMD EPYC)."]}}